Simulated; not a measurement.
{"formula": "AgScGeS3", "space_group": "Pnma", "property": "band gap", "method": {"name": "HSE06, without phonons or spin–orbit coupling, but for the values that name the coupling", "program": "dft", "known_error": "In our tests on 80 compounds of Cu or Ag, HSE06 missed the measured gap by 0.35 eV on average, and was usually too narrow."}, "notes": ["HSE06's band edges were sought on its k-mesh, at points where the ground state's bands lie at or near their edges, and where its own levels pointed to a narrower gap. So a place that symmetry doesn't fix is usually taken from those bands, and is only rough.", "Coordinates of k are in the reciprocal axes of the conventional cell."], "structure": {"cell": {"a": 11.593, "b": 3.587, "c": 12.052}, "sites": [["Ag", "4c", 0.1802, 0.25, 0.0836], ["Sc", "4c", 0.487, 0.25, 0.8589], ["Ge", "4c", 0.331, 0.25, 0.3963], ["S", "4c", 0.007, 0.25, 0.1999], ["S", "4c", 0.2604, 0.25, 0.7948], ["S", "4c", 0.3906, 0.25, 0.05]], "relaxed_in": "r²SCAN", "starting_structure": "a calculated one from the Open Quantum Materials Database"}, "values": {"band_gap_eV": 1.69, "gap_type": "indirect", "valence_top_at": "near k = (0.39, 0, 0)", "conduction_bottom_at": "Γ", "least_direct_gap_eV": 1.79, "least_direct_gap_at": "near k = (0.22, 0, 0)", "band_gap_with_spin_orbit_eV": 1.69}, "ground_state": {"method": "r²SCAN", "program": "dft", "energy_above_hull_meV_per_atom": 83, "band_gap_eV": 1.2, "magnetic_order": "none"}, "notes_on_the_results": {"notes": ["At their nearest, the two edges' k-points lie 0.21 Å⁻¹ apart.", "Spin–orbit coupling doesn't change the gap in r²SCAN on this structure, and so is taken not to change HSE06's."]}, "run_times": {"this_property": ["HSE06 single point with band energies (24 atoms, 32 k-points, bands at 3 k-points): 39 s on 32 vCPUs (Intel Xeon).", "r²SCAN+SOC single point with band energies (24 atoms, 16 k-points, with a search for the band edges over many further k-points): 26 s on 16 vCPUs (AMD EPYC).", "Together these used 28 vCPU-minutes.", "Of these, the runs added for a study of the band edges with spin–orbit coupling (methods run: r²SCAN+SOC) used 6.9 vCPU-minutes.", "A calculation may also rest on runs that weren't added for it."]}}